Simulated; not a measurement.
{"formula": "Ca3RhAl3Si2", "space_group": "P-62m", "property": "optical response and colour of a metal", "method": {"name": "r²SCAN", "program": "dft", "known_error": "In our tests on 21 metals, its reflectance near 633 nm missed the measured one by 4 percentage points in the median, but by 19 to 28 in copper, TiN and AuAl₂, and in an earlier test by 38 in VN."}, "notes": ["The spectrum is that of independent particles, without local fields or spin–orbit coupling. The free electrons' damping isn't calculated, but taken as 0.1 eV. The transitions between bands are smeared by 0.1 eV, and their lifetimes, which would smooth peaks and dips, are left out.", "A reflectance is a flat surface's at normal incidence, and the colour is that of its mirror reflection in daylight. They and ε are means over polarisations. The film is free-standing and has that mean ε, and the sunlight is AM1.5G. The sphere is far smaller than the wavelength, and a value for a range is a mean over photon energy. The dip is the lowest clear local minimum from 390 to 750 nm, and its place is only rough.", "The lowest plasmon is taken as the first energy at which ε₁ rises through zero with an ε₂ under 2, or under 5 if that zero is sharp. The strongest peak of energy loss can lie far higher. Over 8 eV ε₁ often grazes zero, so the plasmon can be many eV wide, and another zero could have counted. Its energy hasn't been tested against measurement."], "structure": {"cell": {"a": 6.858, "c": 4.383}, "sites": [["Ca", "3f", 0.4208, 0, 0], ["Rh", "1a", 0, 0, 0], ["Al", "3g", 0.7678, 0, 0.5], ["Si", "2d", "1/3", "2/3", 0.5]], "relaxed_in": "r²SCAN", "starting_structure": "a calculated one from the Alexandria database"}, "values": {"unscreened_plasma_energy_of_free_electrons_eV": 3.74, "least_unscreened_plasma_energy_over_polarisations_eV": 2.86, "polarisation_of_plasmon_and_onset": "across c", "lowest_plasmon_eV": 13.85, "interband_onset_eV": null, "reflectance_percent": {"450 nm": 43, "550 nm": 50, "633 nm": 47, "650 nm": 46}, "permittivity_at_633_nm": {"ε1": 6.0, "ε2": 18}, "dip_in_reflectance": {"wavelength_nm": 660, "reflectance_percent": 45}, "interband_ε2": {"0.5 eV": 15, "0.75 eV": 6.6, "1 eV": 16, "1.25 eV": 23, "1.5 eV": 25, "2 eV": 19, "3 eV": 13, "5 eV": 7.1}, "colour_CIELAB": {"L*": 75, "a*": -2, "b*": 4, "C*": 5}, "sunlight_absorbed_by_an_opaque_piece_percent": 49, "daylight_through_a_10_nm_film_percent": 27, "width_of_hyperbolic_range_eV": 0.0, "absorption_of_a_small_sphere_in_water_um2_per_um3": {"400 to 700 nm": 16, "700 to 1350 nm": 5.2}, "mean_interband_ε2_from_800_to_2500_nm": 17}, "ground_state": {"method": "r²SCAN", "program": "dft", "energy_above_hull_meV_per_atom": 91, "magnetic_order": "none"}, "notes_on_the_results": {"notes": ["The free electrons' plasma energy is 3.74 eV (4.1 across c and 2.9 along c). The plasmon is given for light polarised across c, where the crystal conducts best. That polarisation's ε₁ first rises through zero at 0.78 eV, but with an ε₂ of 11 that is too damped to count as a plasmon. The lowest zero that is sharp, or has little loss, is the plasmon at 13.85 eV.", "Up to 8 eV, the mean ε₂ of the transitions between bands has local peaks of 27 at 1.4 eV and 12 at 4.2 eV. For light polarised across c, the ε₂ of the transitions between bands is already over 1 at 0.3 eV, the lowest energy that is looked at, so no onset is given. A clear window, in which it stays under 1 just above the plasmon, is looked for only where the plasmon lies under 5 eV.", "At 633 nm, depending on the polarisation, it reflects 45% across c and 52% along c, a contrast of 7 points.", "The absorption of a small sphere of it in water has no strong, clear peak between 0.5 and 5 eV, but rises to 76 μm² per μm³ by 5 eV. The sphere's plasmon needs ε₁ near −3.5 and a small ε₂.", "From 2.92 eV to 4.62 eV, ε₁ is negative for one polarisation and positive for another, and that is the widest of several such stretches. But to count as hyperbolic it has to be larger in size than ε₂ in both, and no such range is 0.05 eV wide. Within that stretch it comes nearest at 3.56 eV, where ε is −3.5 + 11i across c and 3.7 + 6.9i along c."]}, "run_times": {"this_property": ["r²SCAN single point with independent-particle optics (9 atoms, 490 k-points, 105 bands, k·p interpolation between the k-points): 61 s on 4 vCPUs (AMD EPYC)."]}}